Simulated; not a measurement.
{"formula": "TiMn2Ga5", "space_group": "I4/mmm", "property": "magnetic ground state among collinear orders", "method": {"name": "r²SCAN", "program": "dft", "known_error": "On metals of V to Ni other than oxides and halides in our tests, it told rightly whether a magnet has a net moment or is an antiferromagnet in 82 of 96, made strong magnets' net moments 14% too large on average, and gave moments to 13 of 22 that have no magnetic order. Its competing phases and elements may have used any of our builds. Put on one zero, their energies agreed within 0.13 meV per atom in nine of ten, but about one magnetic run in fifty ended in another state."}, "notes": ["The moments are spins alone, and a site's is that within a sphere whose radius is about 0.4 of its atom's shortest bond.", "A label such as Ga2 counts that element's sites, in the structure's order.", "Moments that are too large can reverse the polarisation's sign, as they do in iron.", "In our tests r²SCAN made most magnetic metals' net moments too large, a few by over half. A weak moment can be several times too large, and even a large one may not be real."], "caution": "Some of these results are doubtful; see the notes after them.", "structure": {"cell": {"a": 3.869, "c": 15.512}, "sites": [["Ti", "2a", 0, 0, 0], ["Mn", "4e", 0, 0, 0.2428], ["Ga", "2b", 0, 0, 0.5], ["Ga", "8g", 0, 0.5, 0.1333]], "relaxed_in": "r²SCAN", "starting_structure": "a calculated one from the Alexandria database"}, "values": {"magnetic_order": "ferromagnetic", "kind_of_order_is_decided_in_this_method": true, "net_moment_μB_per_formula_unit": 5.9, "magnetisation_T": 0.59, "site_moments_μB": {"Ti": -0.1, "Mn": 3.14, "Ga2": -0.06}, "spin_polarisation_at_fermi_level_percent": -20, "list_of_orders": [{"order": "parallel spins", "energy_meV_per_magnetic_atom": 0}, {"order": "spins opposed in none of the Mn–Mn pairs at 2.74 Å, none at 3.87 Å and all at 7.53 Å", "energy_meV_per_magnetic_atom": 13.0}, {"order": "spins opposed in 1/4 of the Mn–Mn pairs at 2.74 Å, half at 3.87 Å and none at 7.53 Å", "energy_meV_per_magnetic_atom": 80}, {"order": "spins opposed in half of the Mn–Mn pairs at 2.74 Å, half at 3.87 Å and all at 7.53 Å", "energy_meV_per_magnetic_atom": 121}, {"order": "spins opposed in all of the Mn–Mn pairs at 2.74 Å, none at 3.87 Å and none at 7.53 Å", "energy_meV_per_magnetic_atom": 285}]}, "ground_state": {"method": "r²SCAN", "program": "dft", "energy_above_hull_meV_per_atom": 10}, "notes_on_the_results": {"notes": ["By their coarse meshes of k-points, the list's energies can be several meV off.", "The polarisation is averaged over about 0.1 eV, and is negative since it favours the minority spin.", "This is the lowest state found from ten collinear starts. The list's distances and energies, per Mn, are from rougher runs with fewer k-points, on the structure relaxed from parallel spins. With the two compared states relaxed and with the full k-points, the best other state lies 14.3 meV per Mn higher. The list leaves out further states, from +148 up."]}}